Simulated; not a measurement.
{"layers_of": "Zn", "formula": "Zn", "series": "Only the coverage changes.", "face": "Rh(111)", "about": "Part of a network of reactions for the thermal atomic layer deposition of Rh on itself. The slab was cut from the crystal at rev-vdW-DF2's lattice (a = 3.811 Å), and is 6.6 Å thick, with its lowest 50% of atoms held. In rev-vdW-DF2's tests of this slab with Cl, CO and an adatom, a finer k-mesh than the energies' moved an energy of adsorption by up to 0.01 eV (0.6%), a wider cell (where the site was the same) by 0.04 eV (2.1%), and more held layers by 0.06 eV (3.0%), where the percentages are of those energies' mean size. The clean slab has no moment in rev-vdW-DF2, but r²SCAN+rVV10 has a magnetic state that is 3 meV an atom lower, which isn't used.", "method": "Plane-wave PAW DFT in our DFT code. rev-vdW-DF2 made the structures and vibrations, from starts that learned potentials proposed, and r²SCAN+rVV10, optB88-vdW and RPBE are single points on those structures. optB88-vdW is close kin to rev-vdW-DF2, so their agreement shows little. RPBE has no dispersion, so it binds large fragments too weakly, to the slab and to each other. A star marks what is adsorbed. Energies are electronic, with no zero-point energy unless they say so. PET-MAD ran with D3 dispersion. The slab is Rh64, with its lowest 32 atoms held, in a cell of 1.01 nm² by 22.5 Å, with a dipole correction. Its k-mesh is 2×2 shifted for structures and 3×3 shifted for energies, which are extrapolated from a Gaussian smearing of 0.2 eV. Each energy had a search for lower electronic states. rev-vdW-DF2's also tested for a magnet, and the other methods have spin only where it found one. Each layer is the lowest that was found with every copy whole and touching the slab, and with no atom of the slab over about 1.8 Å from its site. It has to repeat with the cell, so an order that doesn't fit is missed. Copies may not come within bonding distance, of about 1.25 single bonds, except by metal, Si or B atoms, or as bare P. Nothing here tests a layer against breaking up, or against a compound of the film.", "known_errors": ["Against 9 binding energies of H, O and small molecules on Ru, Rh and Ir, derived from measurements, the mean absolute error was 0.33 eV (29% of the mean size) in rev-vdW-DF2, 0.49 (43%) in r²SCAN+rVV10, 0.33 (29%) in optB88-vdW and 0.29 (25%) in RPBE. In rev-vdW-DF2, all of them were too strong. RPBE's error is mostly that of NH₃ and two alkanes, which it binds too weakly or not at all. In rev-vdW-DF2, 7 differences between them of over 0.2 eV (0.61 on average) were 25% off, and 100% had the right sign. So rev-vdW-DF2 missed our pass mark (0.2 eV and 25%, with differences under 50% off and 85% right in sign). Trends between faces are barely tested. No measured case had a halogen, a precursor or a large ligand, or was on Mo or a compound.", "Against the 7 densest layers seen in vacuum on Ru and Rh, the mean absolute error was 0.10 of a layer (17% of the mean size) in rev-vdW-DF2, 0.14 (23%) in r²SCAN+rVV10, 0.10 (17%) in optB88-vdW and 0.08 (14%) in RPBE. Ours end where one more molecule binds by under 30 kT, partly at assumed temperatures, and Cl's and Br's were 56% and 31% too dense in rev-vdW-DF2, though slow sticking may limit the measured ones. Against 2 measured falls of binding with coverage on Ru, the mean absolute error was 0.18 eV (41% of the mean size) in rev-vdW-DF2, 0.15 (34%) in r²SCAN+rVV10, 0.18 (40%) in optB88-vdW and 0.07 (16%) in RPBE. So rev-vdW-DF2 met our pass mark (20% in the layers, and 0.2 eV and 50% in the falls). No measured case was of a large ligand, or on Mo or a compound.", "For 42 random fragments and faces, a search twice as long from another seed differed by 0.010 eV a copy on average over 216 counts (4% of their mean change with coverage), and 0.24 at worst, where no atom of the slab had moved by over 0.8 Å. Where one had, it was 0.037 eV a copy on average over 69 counts (11% of their mean change with coverage), and 0.23 at worst.", "In 54 random cases with no spin in the narrower cells, VASP's r²SCAN+rVV10 gave the changes in a copy's mean energy with coverage within 0.011 eV of this program's on average (2.4% of their mean size), and 0.05 eV at worst."], "search": "At each count the learned potential PET-MAD began 64 to 80 relaxations, of ordered and random arrangements and of changes to the lowest. Another learned potential also ranked the lowest, with short anneals. DFT relaxed up to 4 of each count, and a lower one may exist.", "reaction": "Zn(g) → Zn*", "how_to_read": "A further copy's energy is the mean for those added since the row before. Structures have z from the clean slab's highest atom. Only the last listed copy vibrates, with everything else still, and it needn't be a typical one.", "clean_face_in_rev-vdW-DF2": {"sides_Å": [[10.78, 0.0], [-5.39, 9.34]], "repeats_of_its_smallest_cell": 16, "work_function_eV": 5.43, "highest_atoms_Å": "Rh -0.01 0.00 -2.17; Rh -1.35 2.34 -2.17; Rh -2.70 4.67 -2.17; Rh -4.05 7.00 -2.17; Rh 2.69 0.00 -2.17; Rh 1.34 2.34 -2.17; Rh -0.01 4.67 -2.17; Rh -1.35 7.01 -2.17; Rh 5.38 0.00 -2.17; Rh 4.04 2.34 -2.17; Rh 2.69 4.67 -2.17; Rh 1.34 7.01 -2.17; Rh 8.08 0.00 -2.17; Rh 6.73 2.34 -2.17; Rh 5.38 4.67 -2.17; Rh 4.04 7.01 -2.17; Rh -0.01 1.56 0.00; Rh -1.35 3.89 0.00; Rh -2.70 6.23 0.00; Rh -4.05 8.56 0.00; Rh 2.69 1.56 0.00; Rh 1.34 3.89 0.00; Rh -0.01 6.23 0.00; Rh -1.36 8.56 0.00; Rh 5.38 1.56 0.00; Rh 4.04 3.89 0.00; Rh 2.69 6.23 0.00; Rh 1.34 8.56 0.00; Rh 8.08 1.56 0.00; Rh 6.73 3.89 0.00; Rh 5.38 6.23 0.00; Rh 4.03 8.56 0.00"}, "layers": [{"copies": 1, "per_nm²": 1.0, "each_further_copy_eV": {"rev-vdW-DF2": -1.69, "r²SCAN+rVV10": -2.13, "optB88-vdW": -1.65, "RPBE": -1.21, "range": "0.92 eV, 55% of their mean size (0.48 eV without RPBE)", "signs": "agree"}, "in_rev-vdW-DF2": {"copies_by_their_bonds": {"Zn to 3 Rh": 1}, "bonds_to_the_slab_Å": {"Zn–Rh": "2.53"}, "mean_bader_charge_e": 0.32, "work_function_eV": 5.01, "largest_move_of_a_slab_atom_Å": 0.06, "the_last_copy's_wavenumbers_cm-1": "81 81 174", "structure_Å": "Zn -0.01 9.34 1.97"}}, {"copies": 4, "per_nm²": 4.0, "each_further_copy_eV": {"rev-vdW-DF2": -1.8, "r²SCAN+rVV10": -2.36, "optB88-vdW": -1.74, "RPBE": -1.33, "range": "1.03 eV, 57% of their mean size (0.62 eV without RPBE)", "signs": "agree"}, "mean_of_all_copies_eV": {"rev-vdW-DF2": -1.77, "r²SCAN+rVV10": -2.3, "optB88-vdW": -1.72, "RPBE": -1.3}, "in_rev-vdW-DF2": {"copies_by_their_bonds": {"Zn to 3 Rh": 4}, "bonds_to_the_slab_Å": {"Zn–Rh": "2.53 to 2.64"}, "to_the_nearest_other_copy_Å": "2.69", "contacts_of_bonding_length_between_copies": {"Zn–Zn": 4}, "mean_bader_charge_e": 0.23, "work_function_eV": 4.6, "largest_move_of_a_slab_atom_Å": 0.06, "the_last_copy's_wavenumbers_cm-1": "63 130 165", "structure_Å": "Zn 2.76 4.71 2.05; Zn 4.10 2.38 2.05; Zn 5.45 0.04 2.05; Zn 1.41 7.05 2.05"}}, {"copies": 6, "per_nm²": 6.0, "each_further_copy_eV": {"rev-vdW-DF2": -1.88, "r²SCAN+rVV10": -2.46, "optB88-vdW": -1.82, "RPBE": -1.42, "range": "1.04 eV, 55% of their mean size (0.64 eV without RPBE)", "signs": "agree"}, "mean_of_all_copies_eV": {"rev-vdW-DF2": -1.81, "r²SCAN+rVV10": -2.36, "optB88-vdW": -1.75, "RPBE": -1.34}, "in_rev-vdW-DF2": {"copies_by_their_bonds": {"Zn to 3 Rh": 6}, "bonds_to_the_slab_Å": {"Zn–Rh": "2.51 to 2.59"}, "to_the_nearest_other_copy_Å": "2.78 to 2.80", "contacts_of_bonding_length_between_copies": {"Zn–Zn": 6}, "mean_bader_charge_e": 0.22, "work_function_eV": 4.43, "largest_move_of_a_slab_atom_Å": 0.06, "the_last_copy's_wavenumbers_cm-1": "77 105 168", "structure_Å": "Zn 3.99 5.48 2.07; Zn 5.38 3.07 2.07; Zn 5.38 0.06 2.06; Zn 1.39 6.98 2.06; Zn -4.01 5.48 2.07; Zn 3.98 -2.36 2.06"}}, {"copies": 8, "per_nm²": 7.9, "each_further_copy_eV": {"rev-vdW-DF2": -1.84, "r²SCAN+rVV10": -2.48, "optB88-vdW": -1.76, "RPBE": -1.37, "range": "1.11 eV, 60% of their mean size (0.72 eV without RPBE)", "signs": "agree"}, "mean_of_all_copies_eV": {"rev-vdW-DF2": -1.82, "r²SCAN+rVV10": -2.39, "optB88-vdW": -1.76, "RPBE": -1.35}, "in_rev-vdW-DF2": {"copies_by_their_bonds": {"Zn to 3 Rh": 8}, "bonds_to_the_slab_Å": {"Zn–Rh": "2.55 to 2.69"}, "to_the_nearest_other_copy_Å": "2.69 to 2.70", "contacts_of_bonding_length_between_copies": {"Zn–Zn": 16}, "mean_bader_charge_e": 0.19, "work_function_eV": 4.55, "largest_move_of_a_slab_atom_Å": 0.07, "the_last_copy's_wavenumbers_cm-1": "87 125 156", "structure_Å": "Zn 6.73 0.78 2.10; Zn 2.56 3.05 2.11; Zn 3.91 0.72 2.11; Zn 1.22 5.38 2.11; Zn 2.69 7.79 2.10; Zn -0.13 7.72 2.11; Zn 5.38 3.12 2.10; Zn 4.03 5.45 2.10"}}, {"copies": 10, "per_nm²": 9.9, "each_further_copy_eV": {"rev-vdW-DF2": -2.01, "r²SCAN+rVV10": -2.67, "optB88-vdW": -1.93, "RPBE": -1.52, "range": "1.15 eV, 57% of their mean size (0.74 eV without RPBE)", "signs": "agree"}, "mean_of_all_copies_eV": {"rev-vdW-DF2": -1.86, "r²SCAN+rVV10": -2.44, "optB88-vdW": -1.79, "RPBE": -1.38}, "in_rev-vdW-DF2": {"copies_by_their_bonds": {"Zn to 3 Rh": 10}, "bonds_to_the_slab_Å": {"Zn–Rh": "2.56 to 2.66"}, "to_the_nearest_other_copy_Å": "2.67 to 2.76", "contacts_of_bonding_length_between_copies": {"Zn–Zn": 21}, "mean_bader_charge_e": 0.18, "work_function_eV": 4.54, "largest_move_of_a_slab_atom_Å": 0.08, "the_last_copy's_wavenumbers_cm-1": "90 130 158", "structure_Å": "Zn 2.63 0.04 2.11; Zn 0.00 4.60 2.12; Zn 4.04 2.31 2.12; Zn 2.68 4.68 2.12; Zn 5.45 0.04 2.11; Zn -1.35 7.01 2.15; Zn 6.80 -2.30 2.12; Zn -2.70 4.60 2.11; Zn 5.41 4.68 2.12; Zn -4.11 7.04 2.11"}}, {"copies": 12, "per_nm²": 11.9, "each_further_copy_eV": {"rev-vdW-DF2": -1.96, "r²SCAN+rVV10": -2.63, "optB88-vdW": -1.86, "RPBE": -1.46, "range": "1.17 eV, 59% of their mean size (0.77 eV without RPBE)", "signs": "agree"}, "mean_of_all_copies_eV": {"rev-vdW-DF2": -1.87, "r²SCAN+rVV10": -2.47, "optB88-vdW": -1.8, "RPBE": -1.39}, "in_rev-vdW-DF2": {"copies_by_their_bonds": {"Zn to 3 Rh": 12}, "bonds_to_the_slab_Å": {"Zn–Rh": "2.56 to 2.67"}, "to_the_nearest_other_copy_Å": "2.65 to 2.72", "contacts_of_bonding_length_between_copies": {"Zn–Zn": 29}, "mean_bader_charge_e": 0.17, "work_function_eV": 4.59, "largest_move_of_a_slab_atom_Å": 0.07, "the_last_copy's_wavenumbers_cm-1": "109 136 148", "structure_Å": "Zn 4.09 6.99 2.10; Zn -2.71 9.31 2.16; Zn -5.38 9.31 2.15; Zn -1.40 6.98 2.11; Zn 1.35 7.00 2.17; Zn 4.12 2.39 2.13; Zn 1.34 2.34 2.17; Zn 5.41 0.07 2.15; Zn 2.75 4.67 2.15; Zn -0.06 4.66 2.15; Zn -1.43 2.39 2.12; Zn 2.68 9.40 2.15"}}, {"copies": 14, "per_nm²": 13.9, "each_further_copy_eV": {"rev-vdW-DF2": -2.13, "r²SCAN+rVV10": -2.82, "optB88-vdW": -2.03, "RPBE": -1.62, "range": "1.20 eV, 56% of their mean size (0.79 eV without RPBE)", "signs": "agree"}, "mean_of_all_copies_eV": {"rev-vdW-DF2": -1.91, "r²SCAN+rVV10": -2.52, "optB88-vdW": -1.84, "RPBE": -1.43}, "in_rev-vdW-DF2": {"copies_by_their_bonds": {"Zn to 3 Rh": 14}, "bonds_to_the_slab_Å": {"Zn–Rh": "2.56 to 2.70"}, "to_the_nearest_other_copy_Å": "2.64 to 2.71", "contacts_of_bonding_length_between_copies": {"Zn–Zn": 37}, "mean_bader_charge_e": 0.16, "work_function_eV": 4.63, "largest_move_of_a_slab_atom_Å": 0.07, "the_last_copy's_wavenumbers_cm-1": "84 141 158", "structure_Å": "Zn 2.69 7.79 2.18; Zn -2.73 7.72 2.16; Zn -0.03 7.77 2.18; Zn 1.36 10.17 2.16; Zn 5.39 7.74 2.16; Zn 9.39 0.82 2.16; Zn 5.42 3.14 2.12; Zn 4.03 0.77 2.18; Zn -0.08 3.13 2.16; Zn 2.67 3.12 2.18; Zn 1.32 5.45 2.17; Zn 4.08 5.45 2.16; Zn 1.32 0.78 2.19; Zn 9.30 5.38 2.13"}}, {"copies": 16, "per_nm²": 15.9, "each_further_copy_eV": {"rev-vdW-DF2": -2.17, "r²SCAN+rVV10": -2.97, "optB88-vdW": -2.03, "RPBE": -1.67, "range": "1.30 eV, 59% of their mean size (0.94 eV without RPBE)", "signs": "agree"}, "mean_of_all_copies_eV": {"rev-vdW-DF2": -1.94, "r²SCAN+rVV10": -2.58, "optB88-vdW": -1.86, "RPBE": -1.46}, "in_rev-vdW-DF2": {"copies_by_their_bonds": {"Zn to 3 Rh": 16}, "bonds_to_the_slab_Å": {"Zn–Rh": "2.65"}, "to_the_nearest_other_copy_Å": "2.69", "contacts_of_bonding_length_between_copies": {"Zn–Zn": 48}, "mean_bader_charge_e": 0.15, "work_function_eV": 4.66, "largest_move_of_a_slab_atom_Å": 0.05, "the_last_copy's_wavenumbers_cm-1": "135 135 137", "structure_Å": "Zn 2.69 3.11 2.19; Zn 6.74 5.45 2.19; Zn 1.35 5.45 2.19; Zn 5.39 7.78 2.19; Zn 2.70 7.78 2.19; Zn 8.08 3.11 2.19; Zn -2.70 7.78 2.19; Zn 0.00 3.11 2.19; Zn 0.00 7.78 2.19; Zn -1.35 5.45 2.19; Zn 9.43 0.78 2.19; Zn 4.04 0.78 2.19; Zn 1.35 0.78 2.19; Zn 6.74 0.78 2.19; Zn 5.39 3.11 2.19; Zn 4.04 5.45 2.19"}}, {"copies": 18, "per_nm²": 17.9, "each_further_copy_eV": {"rev-vdW-DF2": 0.7, "r²SCAN+rVV10": 0.05, "optB88-vdW": 0.67, "RPBE": 1.24, "range": "1.19 eV, 179% of their mean size (0.65 eV without RPBE)", "signs": "agree"}, "mean_of_all_copies_eV": {"rev-vdW-DF2": -1.65, "r²SCAN+rVV10": -2.29, "optB88-vdW": -1.58, "RPBE": -1.16}, "in_rev-vdW-DF2": {"copies_by_their_bonds": {"Zn to 3 Rh": 11, "Zn to 1 Rh": 6, "Zn to 4 Rh": 1}, "bonds_to_the_slab_Å": {"Zn–Rh": "2.51 to 3.05"}, "to_the_nearest_other_copy_Å": "2.40 to 2.53", "contacts_of_bonding_length_between_copies": {"Zn–Zn": 51}, "mean_bader_charge_e": 0.12, "work_function_eV": 4.55, "largest_move_of_a_slab_atom_Å": 0.69, "the_last_copy_is_bonded": "Zn to 3 Rh", "the_last_copy's_wavenumbers_cm-1": "123 149 235", "structure_Å": "Zn 1.60 1.42 2.25; Zn 5.63 4.31 2.20; Zn 5.93 1.86 2.86; Zn 1.17 6.21 2.24; Zn -0.60 2.41 2.28; Zn -3.38 8.15 2.44; Zn 0.80 8.66 2.93; Zn 7.90 3.27 2.15; Zn 5.35 6.73 2.89; Zn -0.78 4.80 2.27; Zn 8.16 0.77 2.42; Zn -1.12 7.23 2.20; Zn 3.10 7.68 2.20; Zn -3.12 5.69 2.79; Zn 5.13 9.18 2.20; Zn 4.00 0.40 2.21; Zn 3.58 2.80 2.23; Zn 3.35 5.19 2.22"}}, {"copies": 19, "per_nm²": 18.9, "each_further_copy_eV": {"rev-vdW-DF2": -1.18, "r²SCAN+rVV10": -1.77, "optB88-vdW": -1.08, "RPBE": -0.67, "range": "1.10 eV, 94% of their mean size (0.69 eV without RPBE)", "signs": "agree"}, "mean_of_all_copies_eV": {"rev-vdW-DF2": -1.62, "r²SCAN+rVV10": -2.26, "optB88-vdW": -1.55, "RPBE": -1.13}, "in_rev-vdW-DF2": {"copies_by_their_bonds": {"Zn to 3 Rh": 12, "Zn to 1 Rh": 6, "Zn to 2 Rh": 1}, "bonds_to_the_slab_Å": {"Zn–Rh": "2.49 to 3.05"}, "to_the_nearest_other_copy_Å": "2.42 to 2.56", "contacts_of_bonding_length_between_copies": {"Zn–Zn": 57}, "mean_bader_charge_e": 0.11, "work_function_eV": 4.47, "largest_move_of_a_slab_atom_Å": 0.19, "the_last_copy_is_bonded": "Zn to 2 Rh", "the_last_copy's_wavenumbers_cm-1": "105 155 209", "structure_Å": "Zn 2.77 6.64 3.06; Zn 4.80 7.98 2.28; Zn 0.54 7.58 2.23; Zn 7.56 2.25 2.48; Zn 1.46 0.30 2.24; Zn 0.79 5.14 2.23; Zn 5.09 5.59 2.90; Zn 5.31 3.20 2.10; Zn -1.17 3.68 3.04; Zn -1.76 8.57 3.06; Zn -3.70 7.15 2.21; Zn 3.38 1.77 2.83; Zn 7.38 4.70 2.27; Zn 3.05 4.27 2.22; Zn -1.44 6.15 2.23; Zn 1.05 2.69 2.23; Zn 5.55 0.64 2.28; Zn 7.92 -0.30 2.20; Zn 9.80 1.23 2.30"}}], "denser_layers": "With 20 copies PET-MAD's relaxations left no such layer: a copy rose out of contact with the slab (64 starts). DFT didn't try that count. So the last row is where the search ended, and a real layer may saturate before or after it.", "unevenness": "In rev-vdW-DF2 these counts lie above patches of a thinner and a denser layer: 4 (0.69 eV a cell), 6 (0.81 eV a cell), 8 (1.00 eV a cell), 10 (0.86 eV a cell), 12 (0.83 eV a cell), 14 (0.45 eV a cell), 18 (1.26 eV a cell). Either the copies gather into islands, or the cell or the search missed a lower arrangement.", "lower_structures": ["In rev-vdW-DF2, with 18 in the cell, a start in which a copy rose out of contact with the slab ended 0.15 eV a cell lower, so that layer is at best metastable."], "whether_the_methods_agree_on_further_copies": {"margin_eV": 0.05, "on_each_member's_sign": {"agree": 10, "disagree": 0}, "on_each_pair's_order": {"agree": 40, "disagree": 0, "too_close_to_tell": 5}}, "run_times": ["a search for a fragment's layers with the learned potential PET-MAD (84 atoms): 1,088 s on 16 vCPUs (AMD EPYC).", "anneals by molecular dynamics, and relaxations with a learned potential, and not DFT, 10 runs (65 to 83 atoms): 74 to 126 s each on one shared H100.", "relaxations with a learned potential, and not DFT, 10 runs (65 to 83 atoms): 1 to 2 s each on one shared H100.", "rev-vdW-DF2 relaxation of a slab in our DFT code, 36 runs (64 to 83 atoms): 27 to 67 s each on 16 vCPUs (AMD EPYC, Intel Xeon).", "rev-vdW-DF2 single point on a slab in our DFT code, with a search for lower electronic states, 12 runs (64 to 83 atoms): 21 to 374 s each on 16 vCPUs (AMD EPYC).", "r²SCAN+rVV10 single point on a slab in our DFT code, with a search for lower electronic states, 11 runs (64 to 83 atoms): 103 to 179 s each on 16 vCPUs (AMD EPYC).", "optB88-vdW single point on a slab in our DFT code, with a search for lower electronic states, 11 runs (64 to 83 atoms): 35 to 72 s each on 16 vCPUs (AMD EPYC).", "RPBE single point on a slab in our DFT code, with a search for lower electronic states, 11 runs (64 to 83 atoms): 22 to 48 s each on 16 vCPUs (AMD EPYC).", "rev-vdW-DF2 force constants of an adsorbate by finite differences in our DFT code, 10 runs (65 to 83 atoms): 66 to 97 s each on 16 vCPUs (AMD EPYC)."]}